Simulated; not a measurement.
{"formula": "Ca2La2RhPt2", "space_group": "C2/m", "property": "electric field gradients and quadrupole couplings", "method": {"name": "r²SCAN", "program": "dft", "known_error": "These runs use's own PAW data, which differ from the ground state's."}, "notes": ["The gradients are for atoms at rest. Vzz is the tensor's principal value of largest size. A coupling is the size of eQVzz/h, for the isotope's tabulated quadrupole moment Q (Stone, IAEA, INDC(NDS)-0833, 2021).", "Spin–orbit coupling is left out, which can move the gradients at and beside Pt. In our tests it moved some heavy elements' by next to nothing, and Bi's in Bi₂Se₃ by over half.", "We haven't compared a gradient at Pt with measurement, so the known error doesn't cover it."], "caution": "Some of these results are doubtful; see the notes after them.", "structure": {"cell": {"a": 14.47, "b": 3.9, "c": 7.683, "beta": 115.96}, "sites": [["Ca", "4i", 0.2187, 0, 0.2821], ["La", "4i", 0.4698, 0, 0.2353], ["Rh", "2a", 0, 0, 0], ["Pt", "4i", 0.1108, 0, 0.5433]], "relaxed_in": "r²SCAN", "starting_structure": "a calculated one from the Alexandria database"}, "values": {"sites": {"Ca": {"Vzz_1e21_V_per_m2": -3.24, "asymmetry": 0.15, "isotope": "43Ca", "quadrupole_coupling_size_MHz": 3.2, "highest_NQR_line_MHz": 0.684}, "La": {"Vzz_1e21_V_per_m2": 4.14, "asymmetry": 0.02, "isotope": "139La", "quadrupole_coupling_size_MHz": 20.6, "highest_NQR_line_MHz": 4.42}, "Rh": {"Vzz_1e21_V_per_m2": -11.7, "asymmetry": 0.18}, "Pt": {"Vzz_1e21_V_per_m2": -13.4, "asymmetry": 0.32, "Vzz_axis": "towards a neighbouring Pt"}}}, "ground_state": {"method": "r²SCAN", "program": "dft", "energy_above_hull_meV_per_atom": 90, "magnetic_order": "none"}, "notes_on_the_results": {"notes": ["By Löwdin's projections in the DFT code, Pt's d orbitals hold 9.14 electrons, and dxy + dx²−y² − (dxz + dyz)/2 − dz² is 0.00, with z along the axis of Vzz. These counts move charge from anions to cations, so they compare only between sites with like neighbours, and to about 0.03 electron. A positive imbalance makes Vzz more positive, but uneven p orbitals, which aren't counted, often outweigh it.", "The gradient at Pt is what is left of large parts that cancel.", "At Ca, La and Rh, a coarser mesh of k-points may change the gradient by up to a quarter, or by 0.04 × 10²¹ V/m² where it is small."]}, "run_times": {"this_property": ["r²SCAN single point with electric field gradients (7 atoms, 2,304 k-points): 91 s on 16 vCPUs (Intel Xeon).", "r²SCAN single point with electric field gradients on a coarser k-mesh as a check (7 atoms, 1,080 k-points): 1.9 min on 4 vCPUs (Intel Xeon).", "r²SCAN single point (7 atoms, 525 k-points): 24 s on 16 vCPUs (Intel Xeon).", "Together these used 38 vCPU-minutes."]}}